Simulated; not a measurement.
{"material": "amorphous Hf₆₂Zr₃₈ oxynitride with 47% N", "nominal_atomic_percent": {"Hf": 23.67, "N": 29.06, "O": 32.77, "Zr": 14.51}, "how_its_cells_were_made": "The learned potential PET-MAD-S 1.6 cooled 6 melts of about 99 atoms (starting temperature 4400 to 4500 K) at 97 to 290 K/ps, with its pressure corrected to DFT's, to 45% of their starting temperature, and then to 300 K in a few ps. VASP, in r²SCAN+rVV10 without spin, then relaxed each glass's atoms and volume at 0 K. Springs kept the hot anions from pairing. So fast a quench leaves more disorder than a real glass has, and the composition may really crystallise or unmix.", "remarks": ["Some of these results are doubtful; see the notes after them."], "cell": "Number 1 of 5. One cell's values scatter about the glass's.", "atoms_in_the_cell": {"Hf": 23, "N": 28, "O": 32, "Zr": 14}, "structure": {"method": "A learned potential's quench, last relaxed in r²SCAN+rVV10 by our DFT code.", "cubic_cell_side_angstrom": 10.78, "positions_angstrom": {"Hf": [[5.47, 3.89, 6.65], [0.41, 6.47, 8.52], [6.21, 10.21, 0.72], [8.0, 7.95, 4.31], [1.15, 10.07, 9.65], [3.12, 9.11, 6.51], [3.28, 6.94, 0.77], [8.94, 0.98, 8.98], [4.13, 9.14, 9.48], [10.09, 4.9, 5.93], [1.29, 4.47, 2.55], [0.61, 1.71, 1.45], [9.3, 10.23, 1.74], [8.85, 4.65, 3.14], [5.78, 1.74, 9.35], [8.7, 2.06, 5.87], [3.11, 5.95, 6.65], [6.6, 7.21, 1.53], [6.54, 10.47, 6.74], [2.91, 3.75, 10.1], [6.39, 1.74, 3.35], [3.65, 1.19, 1.34], [1.66, 9.45, 1.81]], "N": [[1.44, 6.04, 1.25], [7.57, 1.66, 7.53], [2.74, 10.27, 8.23], [3.4, 3.8, 6.37], [3.03, 7.42, 5.13], [1.91, 0.33, 0.47], [5.94, 7.89, 3.46], [1.06, 6.15, 6.59], [10.04, 3.5, 1.84], [5.22, 8.34, 0.4], [2.18, 3.07, 1.08], [10.73, 5.41, 3.9], [2.39, 8.44, 10.49], [10.53, 3.01, 6.53], [3.87, 7.46, 7.86], [5.36, 0.17, 2.42], [9.23, 3.08, 9.52], [0.15, 0.12, 2.69], [10.49, 8.96, 0.47], [1.24, 9.45, 5.68], [8.39, 3.95, 5.02], [9.68, 7.81, 5.61], [5.23, 5.82, 5.85], [4.71, 0.24, 10.41], [9.72, 5.26, 7.97], [8.45, 6.64, 2.62], [9.84, 0.99, 0.27], [2.78, 10.7, 3.07]], "O": [[10.71, 8.49, 8.49], [4.56, 2.65, 0.1], [5.45, 2.76, 4.99], [7.32, 0.58, 10.14], [4.13, 5.28, 10.58], [7.19, 0.78, 4.96], [9.67, 6.56, 10.25], [8.44, 9.85, 8.04], [5.76, 9.22, 8.18], [6.6, 5.05, 7.95], [5.09, 0.93, 7.55], [4.6, 2.7, 2.64], [8.44, 9.52, 3.4], [0.46, 8.16, 2.92], [1.43, 2.48, 3.6], [6.95, 8.46, 6.07], [6.86, 3.31, 10.3], [7.83, 8.85, 0.65], [1.92, 2.36, 8.91], [3.0, 4.83, 3.68], [10.73, 0.38, 8.32], [7.56, 7.18, 8.87], [7.17, 3.47, 2.31], [2.71, 1.26, 5.62], [3.24, 8.06, 2.48], [1.53, 4.95, 9.16], [4.69, 9.94, 5.54], [4.52, 3.15, 8.48], [7.74, 0.94, 1.92], [9.95, 0.46, 5.48], [7.06, 5.58, 0.38], [5.04, 5.86, 2.05]], "Zr": [[3.37, 2.95, 4.47], [10.17, 9.52, 6.63], [4.45, 9.53, 3.53], [8.88, 8.44, 9.65], [0.82, 7.4, 4.78], [4.49, 6.45, 4.0], [6.04, 7.2, 7.43], [1.08, 0.53, 4.48], [8.05, 5.03, 9.33], [5.59, 4.18, 1.0], [0.13, 3.4, 8.45], [3.17, 1.63, 7.51], [10.4, 7.0, 1.44], [8.54, 2.55, 0.74]]}}, "density": {"method": "The volume that VASP's r²SCAN+rVV10 gave after the learned potential's quench.", "known_error": "It was 4% from the measured density (root mean square) in 45 oxide glasses and dense films.", "g_per_cm3": 8.33}, "thermal_conductivity": {"method": "Calculated by the harmonic theory of Allen and Feldman, in r²SCAN+rVV10 without spin, by our plane-wave PAW DFT code. That relaxed the cell's atoms again at its volume, to 0.003 eV/Å, and found its force constants by perturbation theory, at 500 eV and Γ. They were interpolated to 4×4×4 wavevectors, with the long-ranged forces of the Born charges. A mode's diffusivity sums its couplings to the others by the heat flux, and we gave that sum's delta function a Gaussian's standard deviation of 1.2 meV, which is four spacings of the lower half of the modes. The modes have Bose–Einstein statistics, and the structure is frozen at every temperature. Anharmonicity, the long free paths of sound waves, any electrons' heat and a film's interfaces are left out.", "known_error": "It usually reads low, and it failed its check on films. For about 55 bulk oxide glasses at room temperature, it gave a median 0.8 of the measured value, and 0.65 to 1.1 for eight in ten. About a quarter of those were measured as diffusivities, which we multiplied by our own heat capacities. For 19 oxide and nitride films the median was 0.8 too, but that range was 0.5 to 1.6, and it predicted the changes between one laboratory's films no better than assuming none. In–Zn and In–Ga–Zn oxides read 0.45 to 0.75, and no oxide of Hf or Zr could be checked. Other temperatures are nearly unchecked, and the cold values can be much lower still, as Si₃N₄'s was at 100 K.", "at_300_k_w_per_m_k": 0.867, "along_x_y_and_z_at_300_k_w_per_m_k": [0.89, 0.854, 0.856], "by_temperature_w_per_m_k": {"100 K": 0.409, "150 K": 0.575, "200 K": 0.704, "250 K": 0.798, "300 K": 0.867, "400 K": 0.953, "500 K": 1.0, "600 K": 1.03}}, "dielectric_response": {"method": "Perturbation theory in r²SCAN+rVV10 by our DFT code, on a shifted 2×2×2 mesh, with the ions' part from the harmonic modes at Γ. One soft mode can dominate that part in a cell.", "known_error": "These weren't themselves checked against measurements. In 356 oxide cells both constants were a median 2% above those of a method in VASP, whose static constant erred by about 25% against measured oxides. That one was 1.6 to 1.8 times too high for five of nine films with much La or Zr, and only 0.4 to 0.6 of the four highest measured constants, those of Nb₂O₅, SrTa₂O₆, LaLuO₃ and a bismuth borate.", "electronic_dielectric_constant": 6.18, "static_dielectric_constant": 25.3, "mean_born_charges_e": {"Hf": 4.87, "N": -3.36, "O": -2.77, "Zr": 5.06}}, "notes_on_the_results": {"remarks": ["2 of the 6 melts showed Bragg peaks at first, and ended amorphous only when cooled again, faster.", "1 of the 6 melts ended with crystallites or stacked layers, and is left out."]}, "run_times": ["r²SCAN+rVV10 relaxation, perturbation theory with a field and Allen–Feldman sums in our DFT code (97 atoms): 783 s on 16 vCPUs (AMD EPYC)."]}